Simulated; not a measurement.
{"formula": "ZnTi(BO3)2", "space_group": "P2_1/c", "property": "doping limits", "method": {"name": "r²SCAN supercells of the charged native defects, at one k-point, corrected for their size, and set against HSE06's band edges", "program": "VASP 6.6.1, with our DFT code for the band edges and the permittivity, and pydefect 0.10.1 for the correction", "known_error": "Where two crystals' limits differed by 0.75 eV or more, the one with the lower value had reached the higher measured carrier density in 26 of 26 p-type pairs, mostly against three oxides, and 36 of 47 n-type ones, and in wide gaps the limits can be too hopeful by 0.7 eV or more."}, "notes": ["The limits are from vacancies of Zn, Ti, B and O; the vacancy of a whole BO₃ ion; interstitial Zn, Ti, B and O; the antisites O on Zn, O on Ti, O on B, Zn on O, Ti on O, Ti on Zn, Ti on B, B on O, B on Zn, Zn on Ti, Zn on B and B on Ti. Net charges are in brackets, with any spin. With its electrons paired, each is taken at its usual charges, or, if it has none, at growing charges of both signs, up to one that is too great for it, and beyond 4 only as far as its ions' full charges lead. Unpaired electrons are tried where one of those states has a level for them. A listed state needn't be the defect's stable one anywhere in the gap, and at a high charge may include carriers that the host traps beside it. No molecular ion was calculated as an interstitial. The supercell has 120 atoms, and its images lie 10.5 Å apart. There, at one mean-value k-point, away from Γ, VASP relaxed 150 defect structures with PBEsol, and then, with r²SCAN, each defect's best at each charge that it held. A relaxation stops, often at its first step in the second functional, once it is predicted to gain under 4 meV more in the first or 8 meV in the second, and that gain is counted. One that runs out of steps may have up to 50 meV left. The size correction (after Kumagai and Oba) uses a static permittivity of 17 to 26 by axis.", "A limit is the Fermi level at which the first of these native defects costs nothing, and says nothing of whether a dopant dissolves or is shallow.", "The remaining notes are on the crystal's structure and ground state.", "In a wide-gap oxide of Ti, V, Nb, Ta, Mo or W, the gap in r²SCAN is typically 0 to 15% below the measured edge of absorption, by our tests."], "caution": "Some of these results are doubtful; see the notes after them.", "values": {"host_band_gap_eV": 4.38, "p_type_limit_above_valence_band_eV": 1.99, "n_type_limit_below_conduction_band_eV": 0.05, "growth_for_these_limits": "the best for each doping", "are_only_lower_bounds": true}, "structure": {"cell": {"a": 4.433, "b": 5.65, "c": 8.614, "beta": 119.54}, "sites": [["Zn", "2a", 0, 0, 0], ["Ti", "2d", 0.5, 0, 0.5], ["B", "4e", 0.2483, 0.1294, 0.7472], ["O", "4e", 0.0642, 0.6735, 0.904], ["O", "4e", 0.2742, 0.1959, 0.9081], ["O", "4e", 0.4766, 0.5385, 0.7628]], "relaxed_in": "r²SCAN", "starting_structure": "a calculated one from the Open Quantum Materials Database"}, "ground_state": {"method": "r²SCAN", "program": "our DFT code", "energy_above_hull_meV_per_atom": 72, "magnetic_order": "none"}, "notes_on_the_results": {"notes": ["Aligned by the mean electrostatic potential, HSE06's valence-band top lies 0.83 eV below r²SCAN's, and its conduction-band bottom 0.56 eV above r²SCAN's, whose gap is 2.99 eV with the supercell's settings. HSE06 can make a gap this wide too narrow, and both limits too hopeful. In our tests the limits were up to 0.7 eV too hopeful in main-group oxides and nitrides, and the gaps fell shortest in salts, while those of titanates and a tantalate were about right. The chemical potentials are bounded by the crystal's competing phases, calculated in our DFT code with r²SCAN at 0 K, and by O₂ at 1000 K and 1 bar, with free energies from CODATA and the NIST-JANAF tables. Any lower form of its own formula is ignored. These energies put the crystal 72 meV per atom above its competing phases of other formulas, so it is taken as level with them, which narrows the chemical potentials' range or fixes them. No growth is in equilibrium with so unstable a crystal. Its own atoms' chemical potentials are on average 0.07 eV higher than those that are used, and one element's may be many times that, which could shift a limit either way.", "p-type limit: 1.99 eV, counted from the valence-band top into the gap. With the Fermi level there, Ti on Zn (2+) costs nothing. This is with chemical potentials, counted from the elements at 0 K, of −2.55 eV for Zn, −7.78 eV for Ti, −4.76 eV for B and −1.10 eV for O, in equilibrium with O₂ gas at 1000 K and 1 bar, solid TiO₂ from the Materials Project, solid Zn₄B₆O₁₃ from the Materials Project and solid ZnB₄O₇ from the Materials Project.", "In that growth, with the Fermi level at the valence-band top, the formation energies, in the order in which the donors would pin it, are −3.97 eV for Ti on Zn (2+), −3.95 eV for interstitial B (3+), −1.30 eV for Ti on B (+), −3.84 eV for the BO₃ vacancy (3+), −4.80 eV for interstitial Ti (4+), −5.97 eV for B on O (5+), −2.16 eV for interstitial Zn (2+), −2.08 eV for the O vacancy (2+), −3.87 eV for Zn on O (4+), −0.94 eV for Ti on Zn (+, spin 1/2), −5.25 eV for Ti on O (6+), −2.11 eV for interstitial Ti (3+, spin 1/2), −3.49 eV for Ti on O (5+, spin 1/2), −0.65 eV for B on Zn (+), −1.27 eV for B on O (4+, spin 1/2), −0.59 eV for Ti on O (4+), −0.38 eV for Zn on O (3+, spin 1/2), −0.02 eV for B on O (3+), 1.98 eV for Ti on O (3+, spin 1/2), 1.60 eV for Zn on O (2+), 5.43 eV for O on Ti (4+), 2.91 eV for B on O (2+, spin 1/2), 5.93 eV for O on Ti (3+, spin 1/2), 4.91 eV for O on Zn (2+), 4.99 eV for Ti on O (2+), 6.50 eV for O on Ti (2+, spin 1), 4.10 eV for O on B (+), 6.30 eV for B on O (+) and 7.56 eV for O on Ti (+, spin 3/2). Ti on Zn (2+) has 6 O at 1.94 to 2.06 Å, where Zn had 6 O at 2.07 to 2.22 Å.", "n-type limit: 0.05 eV, counted from the conduction-band bottom into the gap. With the Fermi level there, the Zn vacancy (2−) costs nothing. By HSE06's edges that is too near the edge to tell whether n-type doping is hindered. This is with chemical potentials, counted from the elements at 0 K, of 0.00 eV for Zn, −2.68 eV for Ti, −0.94 eV for B and −3.65 eV for O, in equilibrium with elemental Zn, solid TiO₂ from the Materials Project, solid Zn₄B₆O₁₃ from the Materials Project and solid ZnB₄O₇ from the Materials Project.", "In that growth, with the Fermi level at the conduction-band bottom, the formation energies, in the order in which the acceptors would pin it, are −0.11 eV for the Zn vacancy (2−), 0.12 eV for Zn on Ti (2−), 0.41 eV for the B vacancy (3−), 2.53 eV for O on Zn (4−), 2.94 eV for the Ti vacancy (4−), 0.83 eV for Zn on B (−), 2.05 eV for interstitial O (2−), 4.41 eV for O on Zn (3−, spin 1/2), 4.51 eV for B on O (3−), 1.59 eV for B on Ti (−), 5.31 eV for O on B (3−), 5.31 eV for the Ti vacancy (3−, spin 1/2), 8.74 eV for O on Ti (4−), 4.47 eV for B on O (2−, spin 1/2), 6.03 eV for O on Zn (2−), 3.01 eV for Zn on Ti (−, spin 1/2), 10.32 eV for O on Ti (3−, spin 1/2), 7.12 eV for O on B (2−, spin 1/2), 4.01 eV for B on O (−), 4.39 eV for interstitial O (−, spin 1/2), 12.05 eV for O on Ti (2−), 8.46 eV for O on Zn (−, spin 1/2), 9.09 eV for O on B (−) and 14.51 eV for O on Ti (−, spin 1/2). Where a defect costs more at a greater charge, by these energies it never takes that charge with the Fermi level in the gap. Around the Zn vacancy (2−), its 6 nearest O (at first 2.07 to 2.22 Å away) move about 0.15 Å outwards.", "O on Zn (4+), O on Zn (+), O on Zn (3+), O on B (3+), O on B (2+) and the B vacancy (2−) are left out, since each doesn't hold that charge here, and takes electrons from the valence band or from distant atoms. The O vacancy (+), interstitial Zn (+), interstitial B (2+), O on Ti (6−), O on Ti (5−), O on B (5−), O on B (4−), Zn on O (2−), Zn on O (−), Ti on O (2−) and Ti on O (−) are left out, since each doesn't hold that charge here, and gives electrons to the conduction band or to distant atoms. Whether a defect holds a charge was tested only in PBEsol or r²SCAN, so a state that is left out might be held with the Fermi level between r²SCAN's band edge and HSE06's. The n-type limit lies beyond r²SCAN's own band edge, so such a state could pin the Fermi level sooner. One of the runs for O on Zn (4−) gave no usable energy, so a cheaper form may have been missed.", "A self-trapped electron in the perfect crystal, which isn't counted here, costs nothing with the Fermi level 0.74 eV below the conduction-band bottom, so by this method it pins the Fermi level there first."]}, "run_times": {"this_property": ["Our DFT code, r²SCAN single point (20 atoms, 48 k-points): 5 s on 4 vCPUs (AMD EPYC).", "Our DFT code, HSE06 single point with band energies (20 atoms, 36 k-points, bands at 5 k-points): 2.6 min on 16 vCPUs (Intel Xeon).", "Our DFT code, r²SCAN single point with band energies (20 atoms, 96 k-points, bands at 4 k-points): 15 s on 4 vCPUs (Intel Xeon).", "Our DFT code, r²SCAN DFPT Γ-point phonons, permittivity and Born charges with their ground state (20 atoms, 48 k-points, further k-points of its own for the field's response): 46 s on 16 vCPUs (Intel Xeon).", "pydefect, finite-size charge corrections, 204 runs: 2 to 4 s each on 4 vCPUs, summing to 7.5 min.", "Its runs, timed or not, include those on the perfect crystal, and any on an element, but not those behind its hull of competing phases."]}}